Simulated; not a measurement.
{"formula": "Li2WO4", "space_group": "R-3", "property": "relaxed structure and ground state", "method": {"name": "rev-vdW-DF2", "program": "VASP 6.6.1", "in_general": "The crystal is relaxed with density functional theory in VASP, a plane-wave PAW code, using rev-vdW-DF2, a nonlocal van der Waals functional, with spin. DFT starts from a learned potential's guess (PET-MAD or PET-OMat) where that lies near the starting structure, and from the starting structure too where the guess goes far. A few collinear magnetic orders are tried wherever a moment survives, and the relaxation keeps the starting symmetry unless such an order lowers it. All this is at 0 K, for perfectly ordered crystals, without zero-point energy, spin–orbit coupling or a Hubbard U. VASP gives the energies, forces and stresses, and our own optimiser moves the atoms and the cell, with the stress corrected for the finite cutoff."}, "values": {"volume_Å3_per_atom": 13.74, "density_g_per_cm3": 4.52, "formation_energy_eV_per_atom": -2.383, "band_gap_eV": 5.06, "least_direct_gap_eV": 5.1, "magnetic_order": "none"}, "structure": {"cell": {"a": 14.415, "c": 9.619}, "sites": [["Li", "18f", 0.0189, 0.211, 0.4136], ["Li", "18f", 0.0233, 0.2143, 0.0844], ["W", "18f", 0.0194, 0.2149, 0.7494], ["O", "18f", 0.0008, 0.3286, 0.7472], ["O", "18f", 0.0905, 0.2159, 0.9034], ["O", "18f", 0.0873, 0.2128, 0.5943], ["O", "18f", 0.0976, 0.2085, 0.2489]], "relaxed_in": "rev-vdW-DF2", "starting_structure": "a measured one from the Crystallography Open Database", "before_relaxation": {"space_group": "R-3", "cell": {"a": 14.361, "c": 9.602}, "sites": [["Li", "18f", 0.014, 0.205, 0.409], ["Li", "18f", 0.027, 0.214, 0.089], ["W", "18f", 0.0204, 0.2157, 0.7493], ["O", "18f", 0.001, 0.3285, 0.7498], ["O", "18f", 0.0909, 0.2147, 0.9007], ["O", "18f", 0.097, 0.2205, 0.5972], ["O", "18f", 0.0995, 0.2112, 0.25]]}}, "measured": ["Measured at an unlisted temperature: a = 14.361 Å and c = 9.602 Å (Zachariasen and Plettinger, Acta Crystallographica 14, 229, 1961; COD 2310515). The relaxed volume is 0.9% larger. In the measured cell, the relaxed fractional coordinates put every atom within 0.13 Å of its measured place."], "notes_on_the_results": {"notes": ["Relaxed Li₂WO₄: space group R-3, 42 atoms in the primitive cell, 13.74 Å³ per atom, 4.52 g/cm³", "Neighbours: Li1 and Li2 have 4 O at 1.94 to 1.99 Å [LiO₄ tetrahedron, angles 100 to 116°]. W has 4 O (3 at 1.79 and 1 at 1.80 Å) [WO₄ tetrahedron]. O1, O2, O3 and O4 have 1 W at 1.79 to 1.80 Å and 2 Li at 1.94 to 1.99 Å. The shortest Li–Li distance is 3.17 Å and Li–W 3.22 Å.", "Formation energy: −2.383 eV per atom, from bcc Li (space group Im-3m), bcc W (space group Im-3m) and O₂ molecules.", "Magnetism: no moments survive from a start with parallel spins.", "Band gap (rev-vdW-DF2): 5.06 eV, indirect, from Γ to a point near k = (0.04, 0.95, 0.03). The least direct gap is 5.10 eV, at a point near k = (0.02, 0.87, 0.03). Here k is in the reciprocal axes of the conventional cell."]}, "run_times": {"this_calculation": ["The learned potential PET-MAD, first guess at the structure, which DFT may not use (42 atoms): 15 s on 4 vCPUs (AMD EPYC).", "VASP, rev-vdW-DF2 single point, 2 runs (42 atoms): 2.0 min (2×2×2 k-mesh, spin-polarised, light settings) and 3.9 min (32 k-points) on 32 vCPUs (AMD EPYC).", "The learned potential PET-OMat, finite-difference Hessian to precondition DFT's relaxation (42 atoms): 12 s on 4 vCPUs (Intel Xeon).", "VASP, rev-vdW-DF2 relaxation (42 atoms, 2×2×2 k-mesh, 3 steps): 5.1 min on 32 vCPUs (AMD EPYC).", "VASP, rev-vdW-DF2 single point with band energies (42 atoms, 3×3×3 k-mesh, bands at 90 k-points): 11 min on 32 vCPUs (AMD EPYC).", "Together these used 12 vCPU-hours."]}}